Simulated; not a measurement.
{"formula": "Y2Mo4Si3C3", "space_group": "C2/c", "property": "Bader charges", "method": {"name": "r²SCAN, with Bader's analysis of the density", "program": "our DFT code", "known_error": "In our tests on over 100 crystals, our DFT code's and VASP's mean charges of an element differed by 0.01 e in the median, and by about 0.3 e at most, in perchlorates, where our DFT code's match a calculation with all the electrons."}, "notes": ["A Bader charge is not an oxidation state: in a salt it's usually smaller, and in an alloy it also counts how the atoms share the space.", "Our own script averages the atoms' charges, and gives any maximum of the density on a bond between two like atoms of a non-metal or metalloid to those atoms.", "Electrons between the atoms, as in an electride, count as an atom's unless the density has a maximum there."], "structure": {"cell": {"a": 9.402, "b": 5.461, "c": 13.598, "beta": 103.77}, "sites": [["Y", "8f", 0.0402, 0.0823, 0.8785], ["Mo", "8f", 0.1099, 0.4071, 0.0815], ["Mo", "8f", 0.2272, 0.4213, 0.4187], ["Si", "4e", 0, 0.4257, 0.25], ["Si", "8f", 0.2462, 0.1592, 0.2498], ["C", "4c", 0.25, 0.25, 0], ["C", "8f", 0.0859, 0.257, 0.5002]], "relaxed_in": "r²SCAN", "starting_structure": "a calculated one from the Open Quantum Materials Database"}, "values": {"mean_charges_e": {"Y": 1.65, "Mo": 0.88, "Si": -0.72, "C": -1.55}, "mean_basin_volumes_Å3": {"Y": 13.7, "Mo": 13.7, "Si": 18.4, "C": 10.7}}, "ground_state": {"method": "r²SCAN", "program": "our DFT code", "energy_above_hull_meV_per_atom": 72, "magnetic_order": "none"}, "run_times": {"this_property": ["Our DFT code, r²SCAN single point with Bader charges (24 atoms, 300 k-points): 24 s on 16 vCPUs (AMD EPYC)."]}}